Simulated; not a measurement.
{"formula": "Te2O3F2", "space_group": "P-1", "property": "electronic permittivity and Born charges", "method": {"name": "HSE06 perturbation theory, with the ions held, on the structure from r²SCAN+rVV10", "program": "dft", "known_error": "In our tests of HSE06 on 19 crystals without moments, the electronic permittivity was typically 2% from the measured one, and at worst 35% too low."}, "notes": ["The indices and the reflectance, at normal incidence, hold well below the gap and above the vibrations, and the polarisability is by Clausius and Mossotti's relation. A single permittivity is a mean over directions, and the single index and the reflectance follow from the mean electronic permittivity. The principal indices are listed lowest first, and the birefringence is their spread.", "Tensors have x along a and y in the plane of a and b, and a Born tensor is that of the atom at its site's listed position, with a row for each direction of the field. An element's sites are numbered in the structure's order.", "The structure's stability wasn't tested in HSE06.", "The values leave out spin–orbit coupling.", "The remaining notes are on the crystal's structure and ground state.", "The gap in r²SCAN+rVV10 is typically 20 to 30% too narrow, by our tests."], "structure": {"cell": {"a": 5.072, "b": 6.225, "c": 6.821, "alpha": 98.32, "beta": 110.6, "gamma": 92.58}, "sites": [["Te", "2i", 0.1189, 0.4026, 0.2151], ["Te", "2i", 0.3639, 0.028, 0.7552], ["O", "2i", 0.0103, 0.8726, 0.7044], ["O", "2i", 0.14, 0.6838, 0.0665], ["O", "2i", 0.3874, 0.1504, 0.07], ["F", "2i", 0.1763, 0.4606, 0.708], ["F", "2i", 0.3897, 0.802, 0.5223]], "relaxed_in": "r²SCAN+rVV10", "starting_structure": "a calculated one from the Materials Project"}, "values": {"electronic_permittivity": 3.84, "refractive_index": 1.96, "principal_refractive_indices": [1.885, 1.956, 2.033], "birefringence": 0.148, "reflectance_below_the_gap": 0.105, "electronic_polarisability_Å3_per_formula_unit": 11.5, "electronic_permittivity_tensor": [[3.79, 0.18, -0.17], [0.18, 4.0, -0.02], [-0.17, -0.02, 3.72]], "born_charges_e": [{"site": "Te1", "mean": 4.6, "tensor": [[4.36, 0.27, -1.09], [-0.65, 5.83, -1.09], [-0.81, -0.39, 3.61]]}, {"site": "Te2", "mean": 4.36, "tensor": [[4.3, 0, 0.05], [0.68, 3.66, 0.82], [-0.33, 0.48, 5.13]]}, {"site": "O1", "mean": -2.2, "tensor": [[-2.51, -1.79, 0.03], [-1.55, -2.86, 0.39], [-0.01, 0.39, -1.23]]}, {"site": "O2", "mean": -1.89, "tensor": [[-1.22, -0.72, -0.04], [-0.31, -2.47, 0.91], [-0.44, 0.46, -1.98]]}, {"site": "O3", "mean": -2.08, "tensor": [[-2.03, 1.29, 0.25], [0.86, -1.68, -0.61], [0.36, 0.18, -2.54]]}, {"site": "F1", "mean": -1.27, "tensor": [[-1.8, 0.51, 0.24], [0.81, -1.18, -0.03], [0.68, -0.23, -0.84]]}, {"site": "F2", "mean": -1.53, "tensor": [[-1.11, 0.44, 0.56], [0.17, -1.31, -0.38], [0.56, -0.89, -2.16]]}]}, "ground_state": {"method": "r²SCAN+rVV10", "program": "dft", "energy_above_hull_meV_per_atom": 0, "magnetic_order": "none"}, "notes_on_the_results": {"notes": ["The field's k-mesh was a little too coarse. So the response is corrected by two thirds of the change that r²SCAN shows from that mesh to a converged one, since HSE06's electronic permittivity changed by about that share in our tests. Uncorrected, its mean is 3.81.", "Light that passes straight through the layers has indices of 1.918 and 2.025, which differ by 0.106."]}, "run_times": {"this_property": ["HSE06 single point (14 atoms, 18 k-points): 40 s on 16 vCPUs (AMD EPYC).", "HSE06 DFPT permittivity and Born charges with their ground state (14 atoms, 18 k-points): 3.2 min on 16 vCPUs (AMD EPYC).", "r²SCAN DFPT permittivity and Born charges with their ground state, 2 runs (14 atoms): 27 s (18 k-points) and 2.6 min (48 k-points, 288-point k-mesh for the field's response in a reduced basis) on 16 vCPUs (AMD EPYC).", "Together these used 1.9 vCPU-hours."]}}